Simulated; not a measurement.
{"formula": "Ba4Mn3HfO12", "space_group": "R-3m", "property": "magnetocrystalline anisotropy and orbital moments", "method": {"name": "r²SCAN with spin–orbit coupling, in the projected form, by second variation", "program": "dft", "known_error": "On insulators with first-row d³ or high-spin d⁵ ions in our tests, it missed the measured anisotropy by up to 0.35 meV per magnetic atom. On eight of those in the DFT code, second variation missed by up to 0.13 meV, which was half of that crystal's measured value, and gave the wrong sign for one with a tiny anisotropy. r²SCAN has no unique form for spins that can tilt. On 60 random magnets with small cells, in the DFT code but with older PAW data and coarser k-meshes, the spin–orbit part in its multicollinear form, which we trust less, differed from the projected form's by a median of 21%, and had the other sign for 6. In the projected form, second variation came within 10% of self-consistent runs for 56 of the 58 of those that had both."}, "notes": ["These values belong to the calculated collinear order, which may well not be the real one, and another order would have others.", "In the calculated order, spins are opposed in all of the Mn1–Mn2 pairs at 2.50 Å. An element's sites are numbered as they come in the structure. The real crystal's pattern can be another.", "The anisotropy is for 0 K, and includes the dipolar energy. We haven't tested the orbital moments against measurements.", "The remaining notes are on the crystal's structure and ground state.", "In our tests on oxides, the gap in r²SCAN with a U missed measured ones by 0.5 eV on average, and was about as often too wide as too narrow.", "r²SCAN+U can choose the wrong magnetic order, or give one to a crystal that really has none."], "caution": "Some of these results are doubtful; see the notes after them.", "values": {"anisotropy_constant_MJ_per_m3": -0.17, "anisotropy_energy_meV_per_magnetic_atom": -0.096, "easy_plane_at_right_angles_to": "c", "direction_is_clear_of_the_known_error": false, "orbital_moments_μB": {"spins along c": {"Mn1": -0.01, "Mn2": -0.017}, "spins along a": {"Mn1": -0.012, "Mn2": -0.017}}}, "structure": {"cell": {"a": 5.732, "c": 28.128}, "sites": [["Ba", "6c", 0, 0, 0.2145], ["Ba", "6c", 0, 0, 0.3708], ["Mn", "3a", 0, 0, 0], ["Mn", "6c", 0, 0, 0.0889], ["Hf", "3b", 0, 0, 0.5], ["O", "18h", 0.1466, 0.8534, 0.9568], ["O", "18h", 0.1614, 0.8386, 0.1247]], "relaxed_in": "r²SCAN+U (U = 1.7 eV on Mn)", "starting_structure": "a guess, made by putting other elements into another crystal's structure, and relaxing or resizing it with learned potentials"}, "ground_state": {"method": "r²SCAN+U", "program": "dft", "energy_above_hull_meV_per_atom": 0, "magnetic_order": "antiferromagnetic"}, "notes_on_the_results": {"notes": ["Spin–orbit coupling is added to the collinear state by second variation. In r²SCAN the spin moments within atomic spheres are Mn1 ±2.42, Mn2 ±2.45, O2 ±0.04 μB. This calculation leaves out the U, so its moments and gap differ from the ground state's. Without spin–orbit coupling, and on a rough k-mesh, the gap is about 2.8 eV.", "The spins come out lying in the plane at right angles to c. Along c they cost 0.096 meV per magnetic atom more, so K = −0.173 MJ/m³. In our tests on insulators semilocal functionals have missed by as much as this K, so which direction is easiest is in some doubt.", "In meV per magnetic atom, the energy along a less that along c is made of −0.043 from spin–orbit coupling in second variation and −0.053 from the dipolar fields between the atoms (without a sample's shape). Half the change in each element's spin–orbit energy is Ba +0.001, Mn −0.040, Hf −0.005, O +0.001. That splits what two elements cause together equally between them, and would add up to the first part if second order were exact.", "Orbital moments are means over a site's atoms, projected on orthogonalised (Löwdin) atomic orbitals, in second variation, and positive where parallel to the atom's spin.", "The dipolar part is summed over the spin density of the run without spin–orbit coupling. It leaves out each atom's field on itself, taking an atom to be all the points that lie nearest to it. With touching spheres as the atoms, it would be −0.056 meV per magnetic atom, in place of −0.053.", "In its projected form, r²SCAN sees the spin density only along the direction that is being tested, so a tilt of the spins away from that direction has no exchange field.", "The finest k-mesh has 128 points, with a smearing of 0.05 eV. The directions are compared by their free energies at that smearing. The PAW data and the cutoff, of 594 eV, are the defaults of the DFT code."]}, "run_times": {"this_property": ["r²SCAN single point (40 atoms, 16 k-points, spin-polarised): 14 s on 8 vCPUs (Intel Xeon).", "NumPy and SciPy, dipolar sum over the spin density: 30 s on 8 vCPUs (Intel Xeon).", "r²SCAN single point with force-theorem magnetic anisotropy, continued from the converged state, 2 runs (40 atoms, 16 k-points, spin-polarised): 43 s and 1.9 min (128-point k-mesh for the non-self-consistent bands) on 8 vCPUs (Intel Xeon).", "Together these used 27 vCPU-minutes."]}}